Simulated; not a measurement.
{"formula": "Y2Sc2CSb2", "space_group": "I4/mmm", "property": "electric field gradients and quadrupole couplings", "method": {"name": "r²SCAN", "program": "dft", "known_error": "In our tests on 74 crystals, none a known magnet or with a U, 83 quadrupole couplings lay typically 10% from the measured ones, but small ones can be far off, and in four salts with nearly degenerate d orbitals Fe's Mössbauer splittings were mostly 1.6 to 3 times too large."}, "notes": ["The gradients are for atoms at rest. Vzz is the tensor's principal value of largest size. A coupling is the size of eQVzz/h, for the isotope's tabulated quadrupole moment Q (Stone, IAEA, INDC(NDS)-0833, 2021).", "Spin–orbit coupling is left out, which can move the gradients at and beside Sb. In our tests it moved some heavy elements' by next to nothing, and Bi's in Bi₂Se₃ by over half.", "The gradients are those of the magnetic state, whose order, uneven filling of the orbitals or slight distortion can give a site a gradient or an asymmetry that the structure's symmetry forbids. Where it makes a site's atoms differ, the largest is given. An NQR line leaves out the hyperfine field of that order, which would split it."], "caution": "Some of these results are doubtful; see the notes after them.", "structure": {"cell": {"a": 4.486, "c": 15.729}, "sites": [["Y", "4e", 0, 0, 0.161], ["Sc", "4c", 0, 0.5, 0], ["C", "2a", 0, 0, 0], ["Sb", "4e", 0, 0, 0.3622]], "relaxed_in": "r²SCAN", "starting_structure": "a calculated one from the Alexandria database"}, "values": {"sites": {"Y": {"Vzz_1e21_V_per_m2": -8.86, "asymmetry": 0.0}, "Sc": {"Vzz_1e21_V_per_m2": -11.6, "asymmetry": 0.14, "isotope": "45Sc", "quadrupole_coupling_size_MHz": 61.7, "highest_NQR_line_MHz": 13.2}, "C": {"Vzz_1e21_V_per_m2": 1.05, "asymmetry": 0.0}, "Sb": {"Vzz_1e21_V_per_m2": -0.29, "asymmetry": 0.0, "Vzz_axis": "along c (towards a neighbouring Y)", "isotope": "121Sb", "quadrupole_coupling_size_MHz": 3.87, "highest_NQR_line_MHz": 1.16}}}, "ground_state": {"method": "r²SCAN", "program": "dft", "energy_above_hull_meV_per_atom": 0, "magnetic_order": "ferromagnetic"}, "notes_on_the_results": {"notes": ["At Sb, a coarser mesh of k-points changes the gradient by 17%.", "By Löwdin's projections, Sb's p orbital along the axis of Vzz holds 1.36 electrons, and the two across it 1.33 each on average. These counts move charge from anions to cations, so they compare only between sites with like neighbours, and to about 0.03 electron. In our tests an imbalance of under 0.2 electron followed the gradient poorly.", "At Y, Sc and C, a coarser mesh of k-points may change the gradient by up to a quarter, or by 0.04 × 10²¹ V/m² where it is small.", "The remaining notes are on the crystal's structure and ground state.", "DFT often gives a metal weak moments that the real one lacks, so this one's may not be real."]}, "run_times": {"this_property": ["r²SCAN single point with electric field gradients, 2 runs (7 atoms, spin-polarised): 28 s (1,200 k-points) and 47 s (2,700 k-points) on 16 vCPUs (AMD EPYC).", "r²SCAN single point (7 atoms, 576 k-points, spin-polarised): 46 s on 4 vCPUs (AMD EPYC).", "Together these used 23 vCPU-minutes."]}}